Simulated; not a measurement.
{"formula": "YFeRhGe2", "space_group": "I-4m2", "property": "magnetic ground state among collinear orders", "method": {"name": "r²SCAN", "program": "dft", "known_error": "On metals of V to Ni other than oxides and halides in our tests, it told rightly whether a magnet has a net moment or is an antiferromagnet in 82 of 96, made strong magnets' net moments 14% too large on average, and gave moments to 13 of 22 that have no magnetic order. Its competing phases and elements may have used any of our builds. Put on one zero, their energies agreed within 0.13 meV per atom in nine of ten, but about one magnetic run in fifty ended in another state."}, "notes": ["The moments are spins alone, and a site's is that within a sphere whose radius is about 0.4 of its atom's shortest bond.", "r²SCAN puts the magnetic metals Cr, Fe and Co too low in energy beside many of their compounds, so one that has been made can seem unstable, most of all where that element is among its competing phases.", "Plain r²SCAN's moments in the antiferromagnetic metals that we tested were about right where the measured ones are large, but 1 to 2 μB too high where those are about 2 μB or less. Plain r²SCAN also gives moments, small or large, to many metals that have no magnetic order."], "caution": "Some of these results are doubtful; see the notes after them.", "structure": {"cell": {"a": 4.051, "c": 10.496}, "sites": [["Y", "2a", 0, 0, 0], ["Fe", "2c", 0, 0.5, 0.25], ["Rh", "2d", 0, 0.5, 0.75], ["Ge", "4e", 0, 0, 0.3807]], "relaxed_in": "r²SCAN", "starting_structure": "a calculated one from the Open Quantum Materials Database"}, "values": {"magnetic_order": "antiferromagnetic", "kind_of_order_is_decided_in_this_method": true, "net_moment_μB_per_formula_unit": 0.0, "site_moments_μB": {"Fe": [2.86, -2.86], "Rh": [0.14, -0.14]}, "list_of_orders_from_another_structure_or_filling": [{"order": "the ground state's order (spins opposed in all of the Fe–Fe pairs at 4.12 Å and 1/3 at 5.84 Å)", "energy_meV_per_magnetic_atom": -103}, {"order": "spins opposed in half of the Fe–Fe pairs at 4.12 Å and 2/3 at 5.84 Å", "energy_meV_per_magnetic_atom": -102}, {"order": "spins opposed in 3/4 of the Fe–Fe pairs at 4.12 Å and half at 5.84 Å", "energy_meV_per_magnetic_atom": -91}, {"order": "spins opposed in none of the Fe–Fe pairs at 4.12 Å and 2/3 at 5.84 Å", "energy_meV_per_magnetic_atom": -7.8}, {"order": "parallel spins", "energy_meV_per_magnetic_atom": 0}]}, "ground_state": {"method": "r²SCAN", "program": "dft", "energy_above_hull_meV_per_atom": 48}, "notes_on_the_results": {"notes": ["By their coarse meshes of k-points, the list's energies can be several meV off.", "The runs in the list of orders had another structure, spin state or filling of the orbitals than the ground state, so their energies don't measure the coupling of its spins.", "Spins are opposed in all of the Fe–Fe pairs at 4.05 Å and in none at 5.73 Å. The spins form alternating (110) layers, 2.9 Å apart.", "This is the lowest state found from six collinear starts. The list's distances and energies, per Fe, are from rougher runs with fewer k-points, on the structure to which parallel spins first relaxed. With the two compared states relaxed and with the full k-points, this state lies 107 meV per Fe below parallel spins. The list leaves out the state without moments, which lies at +211.", "Parallel spins gain 45 meV per Fe by a distortion that changes the crystal's symmetry, to which an opposed order led, and the comparison allows for that.", "In its magnetic order, a distortion strains the crystal by up to 1.0%, which is averaged out in the structure that is given."]}}